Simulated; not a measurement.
{"formula": "Ce4UO8S2", "space_group": "R-3m", "property": "magnetic ground state among collinear orders", "method": {"name": "r²SCAN+rVV10", "program": "dft", "known_error": "On compounds of Ce, Yb and the actinides in our tests, it told rightly whether a magnet has a net moment or is an antiferromagnet in 29 of 41, and gave moments to 30 of 43 that have no magnetic order. Its competing phases and elements may have used any of our builds. Put on one zero, their energies agreed within 0.13 meV per atom in nine of ten, but about one magnetic run in fifty ended in another state."}, "notes": ["The moments are spins alone, and a site's is that within a sphere whose radius is about 0.4 of its atom's shortest bond.", "A label such as Ce2 counts that element's sites, in the structure's order.", "The values with spin–orbit coupling rest on a further run, with no atom moved and the spins started along c. All the others leave it out. A small change in an actinide's spin doesn't show that the coupling matters little.", "The polarisation is averaged over about 0.1 eV.", "r²SCAN leaves the 4f electron of trivalent Ce at the Fermi level, which can make an insulator a metal. A partly filled 4f shell has several states in r²SCAN, and a calculation can end in one that is up to 0.1 eV per atom above the lowest.", "A partly filled 5f shell has several states in r²SCAN, and a calculation can end in one that is up to 0.1 eV per atom above the lowest, with another gap and another ranking of the magnetic orders.", "The moments on uranium are the spins alone, without the orbital moment, which opposes the spin and is usually as large or larger. The real moments on uranium, and their order, may be quite different, or they may vanish.", "r²SCAN+rVV10 can give a metal moments that are too large, or that the real one lacks, and can choose the wrong order.", "The moment on Ce is the spin alone, without the orbital moment, which opposes the spin and is usually larger."], "caution": "Some of these results are doubtful; see the notes after them.", "structure": {"cell": {"a": 3.893, "c": 54.942}, "sites": [["Ce", "6c", 0, 0, 0.2211], ["Ce", "6c", 0, 0, 0.3895], ["U", "3a", 0, 0, 0], ["O", "6c", 0, 0, 0.0385], ["O", "6c", 0, 0, 0.264], ["O", "6c", 0, 0, 0.3448], ["O", "6c", 0, 0, 0.4321], ["S", "6c", 0, 0, 0.1399]], "relaxed_in": "r²SCAN+rVV10", "starting_structure": "a calculated one, made by putting other elements into a structure from the Materials Project or the Crystallography Open Database and relaxing it with the learned potential PET-OMat"}, "values": {"magnetic_order": "ferromagnetic", "kind_of_order_is_decided_in_this_method": false, "net_moment_μB_per_formula_unit": 2.0, "magnetisation_T": 0.097, "site_moments_μB": {"Ce2": 0.46, "U": 0.89, "O1": -0.04, "O3": -0.02}, "spin_polarisation_at_fermi_level_percent": 100, "whole_band_gap_of_the_insulating_spin_eV": 1.53, "with_spin_orbit": {"sizes_of_spin_moments_μB": {"Ce": {"from": 0.03, "to": 0.44}, "U": 0.8}, "net_spin_moment_μB_per_formula_unit": 1.86}, "without_it_on_the_same_k_points": {"sizes_of_spin_moments_μB": {"Ce": {"from": 0.03, "to": 0.46}, "U": 0.89}, "net_spin_moment_μB_per_formula_unit": 2.0}, "list_of_orders_from_another_structure_or_filling": [{"order": "spins opposed in half of the U–U pairs at 3.88 Å, none of the Ce2–Ce2 pairs at 12.14 Å and none of the Ce2–U pairs at 3.81 Å", "energy_meV_per_magnetic_atom": -2.8}, {"order": "spins opposed in none of the U–U pairs at 3.88 Å, all of the Ce2–Ce2 pairs at 12.14 Å and none of the Ce2–U pairs at 3.81 Å", "energy_meV_per_magnetic_atom": 0.0}, {"order": "parallel spins", "energy_meV_per_magnetic_atom": 0}, {"order": "spins opposed in all of the U–U pairs at 3.88 Å, none of the Ce2–Ce2 pairs at 12.14 Å and all of the Ce2–U pairs at 3.81 Å", "energy_meV_per_magnetic_atom": 3.7}]}, "ground_state": {"method": "r²SCAN+rVV10", "program": "dft", "energy_above_hull_meV_per_atom": 72}, "notes_on_the_results": {"notes": ["By their coarse meshes of k-points, the list's energies can be several meV off.", "The runs in the list of orders had another structure, spin state or filling of the orbitals than the ground state, so their energies don't measure the coupling of its spins.", "The crystal's relaxation moved far from the starting structure.", "The magnetic order is undecided, since an order that lay near or below parallel spins in rougher runs has no final run on this structure. The values are for the lowest that has one.", "This is the lowest state found from 21 collinear starts. The list's distances and energies, per magnetic atom, are from rougher runs with fewer k-points, on one structure close to the final one. With the two compared states relaxed and with the full k-points, the best other state lies 12.3 meV per magnetic atom higher. The list leaves out further states, from +2.4 up. The atoms that count as magnetic here are half of the Ce and all of the U.", "Parallel spins gain 46 meV per magnetic atom on leaving the crystal's symmetry, under which the electrons share a degenerate level's orbitals equally. That comes from filling some of those orbitals rather than others, together with the distortion, and mostly from the filling if the atoms hardly move.", "Spin–orbit coupling, which the search of orders leaves out, splits an f shell's levels by itself, so the real crystal may gain nothing by distorting.", "A distortion to a lower symmetry shifts atoms by up to 0.02 Å, which is averaged out in the structure that is given. Before that averaging, half of Ce2 has 8 O at 2.33 to 2.48 Å and half has 8 O at 2.35 to 2.46 Å; half of U has 8 O (2 at 2.13, 2 at 2.32 and 4 at 2.33 Å) and half has 8 O (2 at 2.10, 4 at 2.34 and 2 at 2.35 Å).", "Another order, which lay level with parallel spins in the rougher runs, has no final run on this state's structure. So their lead may be smaller.", "The ground state's Fermi level lies about 0.9 eV above a gap of about 0.3 eV, with 2 electrons between them for every 15 atoms. It is a half-metal, with its gap in the minority spin. r²SCAN puts the filled 5f levels of uranium too high and the empty ones too low, which can close a gap, and then makes its magnetic order and spin polarisation unreliable. Such salts are usually insulators, so the real crystal may well have a gap."]}}